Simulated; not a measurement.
{"formula": "BaLa5Te6", "space_group": "C2/m", "property": "relaxed structure and formation energy", "method": {"name": "r²SCAN+rVV10", "program": "dft"}, "notes": ["A learned potential took the relaxation's first steps, and DFT finished it. No distortion of lower symmetry was looked for, except any that an order of spins or orbitals brings, so the crystal may be unstable against one.", "The values with spin–orbit coupling rest on a further run, with no atom moved. All the others leave it out.", "The hull is built from a list of measured and predicted phases of these elements, in the same method. Most of those were relaxed by a learned potential and then loosely by DFT, which in a few left the potential's cell as it was.", "The states at the Fermi level are averaged over about 0.1 eV.", "A label such as La1 counts that element's sites, in the structure's order.", "The formation energy is relative to bcc Ba, double hcp La and trigonal Te.", "Our list of phases has no other structure of this formula, so none was compared."], "structure": {"cell": {"a": 8.019, "b": 13.811, "c": 8.019, "beta": 109.3}, "sites": [["Ba", "2a", 0, 0, 0], ["La", "2d", 0, 0.5, 0.5], ["La", "4g", 0, 0.3336, 0], ["La", "4h", 0, 0.1599, 0.5], ["Te", "4i", 0.2593, 0, 0.7491], ["Te", "8j", 0.2424, 0.3284, 0.7421]], "relaxed_in": "r²SCAN+rVV10", "before_relaxation": {"source": "a calculated one from the Alexandria database", "space_group": "C2/m", "cell": {"a": 8.026, "b": 13.913, "c": 8.052, "beta": 109.48}, "sites": [["Ba", "2a", 0, 0, 0], ["La", "2d", 0, 0.5, 0.5], ["La", "4g", 0, 0.3326, 0], ["La", "4h", 0, 0.1604, 0.5], ["Te", "4i", 0.2606, 0, 0.7488], ["Te", "8j", 0.2415, 0.3279, 0.7414]]}}, "values": {"formation_energy_eV_per_atom": -1.863, "energy_above_hull_meV_per_atom": 24, "cohesive_energy_eV_per_atom": 5.06, "band_gap_eV": 0.0, "states_at_fermi_level_per_eV_per_atom": 0.6, "unenhanced_sommerfeld_coefficient_mJ_per_K2_per_mol_of_atoms": 1.42, "density_g_per_cm3": 6.33, "volume_Å3_per_atom": 34.92, "magnetic_order": "none", "formation_energy_with_spin_orbit_eV_per_atom": -1.857, "band_gap_with_spin_orbit_eV": 0.0, "states_at_fermi_level_with_spin_orbit_per_eV_per_atom": 0.6, "dimensions_of_bonding": 3, "is_polar": false, "nearest_neighbours_Å": {"La–Te": 3.2, "Ba–Te": 3.34}, "neighbours": {"Ba": "6 Te (2 at 3.34 and 4 at 3.37 Å) [BaTe₆ octahedron]", "La1": "6 Te (2 at 3.20 and 4 at 3.27 Å) [LaTe₆ octahedron, angles 87 to 93°]", "La2": "6 Te (2 at 3.24 and 4 at 3.27 Å) [LaTe₆ octahedron]", "La3": "6 Te (2 at 3.23, 2 at 3.24 and 2 at 3.27 Å) [LaTe₆ octahedron, angles 87 to 94°]", "Te1": "5 La (1 at 3.20, 2 at 3.23 and 2 at 3.24 Å) and 1 Ba at 3.34 Å", "Te2": "5 La (1 at 3.24 and 4 at 3.27 Å) and 1 Ba at 3.37 Å"}, "lowest_mixture_of_other_formulas": [{"formula": "LaTe", "space_group": "Fm-3m", "share_of_atoms": 0.833, "formation_energy_eV_per_atom": -1.842, "structure_is_from": "the Materials Project"}, {"formula": "BaTe", "space_group": "Fm-3m", "share_of_atoms": 0.167, "formation_energy_eV_per_atom": -2.114, "structure_is_from": "the Materials Project"}], "energy_above_that_mixture_meV_per_atom": 24}, "notes_on_the_results": {"notes": ["Through its 6 Te, Ba shares edges with 12 La, and corners with 6 La. Through their 6 Te, La1 and La3 each share edges with 2 Ba and 10 La, and corners with 2 Ba and 4 La (La–Te–La 175 to 177°). Through its 6 Te, La2 shares edges with 3 Ba and 9 La, and corners with 6 La (La–Te–La 175 to 177°).", "The relaxed crystal is itself among the listed phases, one from Alexandria.", "No lower state came from starting with parallel or opposed spins."], "on_the_method": {"known_error": "On compounds with a large volume per atom in our tests, it missed measured formation enthalpies by 0.06 eV per atom and volumes by 1.7% on average. Its competing phases and elements may have used any of our builds. Put on one zero, their energies agreed within 0.13 meV per atom in nine of ten, but about one magnetic run in fifty ended in another state."}}, "run_times": {"relaxation_and_ground_state": ["The learned potential PET-MAD, first guess at the structure, which DFT may not use (12 atoms): 15 s on 4 vCPUs (AMD EPYC).", "r²SCAN+rVV10 single point (12 atoms, 3×3×3 k-mesh, spin-polarised): 34 s on 4 vCPUs (AMD EPYC).", "r²SCAN+rVV10 single point, 10 runs (12 atoms): from 9 s (84 k-points, light settings) to 25 s (84 k-points, spin-polarised, light settings) on 16 vCPUs (AMD EPYC), summing to 2.6 min.", "r²SCAN+rVV10 relaxation (12 atoms, 96 k-points, 5 steps): 22 s on 16 vCPUs (AMD EPYC).", "r²SCAN+rVV10 single point with band energies (12 atoms, 96 k-points, bands at 150 k-points): 28 s on 16 vCPUs (AMD EPYC).", "r²SCAN+rVV10 single point with density of states (12 atoms, 60 k-points, 480-point k-mesh for the density of states): 23 s on 16 vCPUs (AMD EPYC).", "r²SCAN+rVV10+SOC single point with density of states (12 atoms, 60 k-points, 480-point k-mesh for the density of states): 90 s on 16 vCPUs (AMD EPYC).", "Together these used 89 vCPU-minutes."]}}